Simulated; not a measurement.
{"formula": "HfO2", "space_group": "P2_1/c", "property": "point defect", "of": {"defect": "Ce on Hf's site"}, "method": {"name": "HSE06 supercell at one k-point, with the atoms relaxed from where r²SCAN left them after a search in PBEsol, and corrected for its size, with r²SCAN's changes of energy in a larger supercell of 144 atoms", "program": "VASP 6.6.1, with our DFT code for the band gap and the permittivities, and pydefect 0.10.1 for the correction", "known_error": "Levels of a 4f shell weren't checked against measurement, but in r²SCAN Eu's lay 1.1 and 2.9 eV nearer the valence band, in two crystals, than an empirical model of spectra puts them; those tests had no larger supercell and no relaxation in the hybrid. This method failed a later check on impurities of many sorts, though it would have passed without the cases in Ge. It missed 11 of 52 measured levels, and we allowed at most a fifth. With each missed one put at a band edge, it was off by 17% of the gap on average, and a guess of mid-gap by 24%. That leaves out 54 more, which it hadn't settled or hadn't been run for. Of the 33 in hosts other than Ge it missed 2, and was off by 9%, against that guess's 24%."}, "notes": ["Charges from +2 to −2 were calculated, in a supercell of 72 atoms whose images lie 9.5 Å apart. There, at one mean-value k-point, away from Γ, VASP relaxed 45 defect structures with PBEsol, and then, with r²SCAN, the best at each charge that the defect held. A relaxation stops, often at its first step in the second functional, once it is predicted to gain under 4 meV more in the first or 8 meV in the second, and that gain is counted. One that runs out of steps may have up to 50 meV left. The size correction (after Kumagai and Oba) uses a static permittivity of 15 to 20 by axis.", "An electron that might trap itself beside it wasn't sought.", "The remaining notes are on the crystal's structure and ground state.", "The gap in r²SCAN is typically 20 to 30% too narrow, by our tests."], "caution": "Some of these results are doubtful; see the notes after them.", "structure": {"cell": {"a": 5.115, "b": 5.181, "c": 5.296, "beta": 99.48}, "sites": [["Hf", "4e", 0.2238, 0.0419, 0.2918], ["O", "4e", 0.0519, 0.7424, 0.5216], ["O", "4e", 0.4302, 0.1667, 0.6556]], "relaxed_in": "r²SCAN", "starting_structure": "a measured one from the Crystallography Open Database"}, "values": {"stable_charges": null, "transition_levels": null}, "ground_state": {"method": "r²SCAN", "program": "our DFT code", "energy_above_hull_meV_per_atom": 0, "magnetic_order": "none"}, "notes_on_the_results": {"notes": ["VASP then relaxed the perfect cell and four of the defect's structures in HSE06, on the same lattice. The perfect cell's atoms moved by up to 0.01 Å, which gained 0.02 eV, and the defect's structures were given the same moves beforehand. The valence-band top is the perfect cell's highest level, moved by r²SCAN's step from its k-point to the true top. The gap of 5.72 eV is HSE06's by our DFT code on r²SCAN's structure, plus the 0.03 eV by which relaxing widened it at the cell's k-point. These values leave out spin–orbit coupling, which hardly changes the ground state's gap.", "With r²SCAN, VASP also relaxed the states that are stable or nearly so in a larger supercell, of 144 atoms whose images lie 12.4 Å apart, and corrected them likewise. That changed their energies by +0.11 eV at +2, 0.00 eV at +1, −0.03 eV at 0 and −0.06 eV at −1. HSE06 wasn't run in that cell, and its energies at those charges are given the same changes.", "Its levels in HSE06 aren't settled, since the study in r²SCAN, with self-interaction taken out, traps a hole on it, and the hybrid binds it less than that study does, and by under 0.6 eV if at all, starting from a structure from that study.", "Counting from the valence-band top, the study from r²SCAN's energies, in HSE06's gap of 5.69 eV on r²SCAN's structure, has (+1/0) at 0.47 eV; (0/−1) at 3.72 eV. That study's energy at a charge of +1 isn't plain r²SCAN's, whose self-interaction tends to spread a carrier. The trapped hole's energy is taken from its orbital, as calculated in the same structure without that carrier. Not all of that study's levels are settled.", "These further numbers aren't settled. By HSE06's own states, at +2, +1, 0 and −1, the metastable (+1/0) lies 0.22 eV above the valence-band top, (+2/0) lies 0.34 eV above the valence-band top and (0/−1) lies 2.23 eV below the conduction-band bottom."]}, "run_times": {"this_property": ["Our DFT code, r²SCAN single point (12 atoms, 72 k-points): 15 s on 4 vCPUs (Intel Xeon).", "Our DFT code, HSE06 single point with band energies (12 atoms, 40 k-points, bands at 5 k-points): 63 s on 16 vCPUs (Intel Xeon).", "Our DFT code, r²SCAN single point with band energies (12 atoms, 126 k-points, bands at 4 k-points): 15 s on 4 vCPUs (Intel Xeon).", "Our DFT code, r²SCAN DFPT Γ-point phonons, permittivity and Born charges with their ground state (12 atoms, 72 k-points, further k-points of its own for the field's response): 29 s on 16 vCPUs (Intel Xeon).", "pydefect, finite-size charge corrections, 59 runs: 2 to 4 s each on 4 vCPUs (AMD EPYC), summing to 2.2 min.", "Its runs, timed or not, include those on the perfect crystal, and the semilocal search for the defect's structures."]}}